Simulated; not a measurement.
{"formula": "Cd2NiF6", "space_group": "P4_2/mnm", "property": "magnetic ground state among collinear orders", "method": {"name": "r²SCAN+U (U = 2.4 eV on Ni)", "program": "dft", "known_error": "On oxides and halides with a U in our tests, it told rightly whether a magnet has a net moment or is an antiferromagnet in 158 of 184, missed measured ordered moments by 0.3 μB on average, and gave an order to 10 of 11 that really have none. Its competing phases and elements may have used any of our builds. Put on one zero, their energies agreed within 0.13 meV per atom in nine of ten, but about one magnetic run in fifty ended in another state."}, "notes": ["The moments are spins alone, and a site's is that within a sphere whose radius is about 0.4 of its atom's shortest bond.", "In our tests on five chlorides and bromides, the gap in r²SCAN with a U was up to 1.5 eV too narrow. We have tested no fluoride, whose gap may be several eV too narrow."], "caution": "Some of these results are doubtful; see the notes after them.", "structure": {"cell": {"a": 4.965, "c": 10.058}, "sites": [["Cd", "4e", 0, 0, 0.3342], ["Ni", "2a", 0, 0, 0], ["F", "4f", 0.2868, 0.2868, 0], ["F", "8j", 0.3136, 0.3136, 0.347]], "relaxed_in": "r²SCAN+U (U = 2.4 eV on Ni)", "starting_structure": "a calculated one from the Alexandria database"}, "values": {"magnetic_order": "antiferromagnetic", "kind_of_order_is_decided_in_this_method": false, "net_moment_μB_per_formula_unit": 0.0, "site_moments_μB": {"Ni": [1.76, -1.76]}, "list_of_orders": [{"order": "the ground state's order (spins opposed in half of the Ni–Ni pairs at 4.96 Å and half at 6.13 Å)", "energy_meV_per_magnetic_atom": -0.4}, {"order": "spins opposed in all of the Ni–Ni pairs at 4.96 Å and half at 6.13 Å", "energy_meV_per_magnetic_atom": -0.1}, {"order": "parallel spins", "energy_meV_per_magnetic_atom": 0}, {"order": "spins opposed in none of the Ni–Ni pairs at 4.96 Å and half at 6.13 Å", "energy_meV_per_magnetic_atom": 0.1}]}, "ground_state": {"method": "r²SCAN+U", "program": "dft", "energy_above_hull_meV_per_atom": 41}, "notes_on_the_results": {"notes": ["By their coarse meshes of k-points, the list's energies can be several meV off.", "The lowest orders that were compared lie within 1 meV per magnetic atom of each other, so in this method the crystal would order only below about 10 K, if at all, unless other pairs of spins couple more strongly.", "The magnetic order is undecided, since the lowest states are too close to rank with confidence. One of them has a net moment of 2.0 μB per formula unit, and the values are for another. Spins are opposed in half of the Ni–Ni pairs at 4.96 Å and in half at 6.13 Å. The spins form (100) layers 2.5 Å apart, two up and two down.", "This is the lowest state found from six collinear starts. The list's distances and energies, per Ni, are from rougher runs with fewer k-points, on the structure relaxed from parallel spins. With the full k-points, and relaxed only where that promised a gain, this state lies 0.4 meV per Ni below parallel spins. Relaxing this order promised next to no gain, so its structure is the one to which the parallel start relaxed. In the rougher runs, an opposed order at +0.2 meV per Ni has a gap in r²SCAN+U that is 0.06 eV wider than parallel spins'. The list leaves out further states, from +0.2 up."]}}